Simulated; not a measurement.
{"formula": "Sr4MgZn2", "space_group": "R-3m", "property": "optical response and colour of a metal", "method": {"name": "r²SCAN", "program": "dft", "known_error": "In our tests on 21 metals, its reflectance near 633 nm missed the measured one by 4 percentage points in the median, but by 19 to 28 in copper, TiN and AuAl₂, and in an earlier test by 38 in VN."}, "notes": ["The spectrum is that of independent particles, without local fields or spin–orbit coupling. The free electrons' damping isn't calculated, but taken as 0.1 eV. The transitions between bands are smeared by 0.1 eV, and their lifetimes, which would smooth peaks and dips, are left out.", "A reflectance is a flat surface's at normal incidence, and the colour is that of its mirror reflection in daylight. They and ε are means over polarisations. The film is free-standing and has that mean ε, and the sunlight is AM1.5G. The sphere is far smaller than the wavelength, and a value for a range is a mean over photon energy.", "The lowest plasmon is taken as the first energy at which ε₁ rises through zero with an ε₂ under 2, or under 5 if that zero is sharp. The strongest peak of energy loss can lie far higher. Over 8 eV ε₁ often grazes zero, so the plasmon can be many eV wide, and another zero could have counted. Its energy hasn't been tested against measurement."], "structure": {"cell": {"a": 5.652, "c": 27.002}, "sites": [["Sr", "6c", 0, 0, 0.1283], ["Sr", "6c", 0, 0, 0.3802], ["Mg", "3a", 0, 0, 0], ["Zn", "6c", 0, 0, 0.2552]], "relaxed_in": "r²SCAN", "starting_structure": "a calculated one from the Alexandria database"}, "values": {"unscreened_plasma_energy_of_free_electrons_eV": 2.49, "polarisation_of_plasmon_and_onset": "none, as they are those of the mean ε", "lowest_plasmon_eV": 8.91, "interband_onset_eV": null, "reflectance_percent": {"450 nm": 50, "550 nm": 49, "633 nm": 51, "650 nm": 53}, "permittivity_at_633_nm": {"ε1": -3.8, "ε2": 7.5}, "interband_ε2": {"0.5 eV": 107, "0.75 eV": 48, "1 eV": 23, "1.25 eV": 13, "1.5 eV": 8.9, "2 eV": 7.5, "3 eV": 5.3, "5 eV": 2.6}, "plasmonic_quality_−ε1/ε2_at_633_nm": 0.51, "colour_CIELAB": {"L*": 76, "a*": 2, "b*": -2, "C*": 2}, "sunlight_absorbed_by_an_opaque_piece_percent": 37, "daylight_through_a_10_nm_film_percent": 46, "width_of_hyperbolic_range_eV": 0.0, "absorption_of_a_small_sphere_in_water_um2_per_um3": {"400 to 700 nm": 38, "700 to 1350 nm": 8.8}, "mean_interband_ε2_from_800_to_2500_nm": 34}, "ground_state": {"method": "r²SCAN", "program": "dft", "energy_above_hull_meV_per_atom": 83, "magnetic_order": "none"}, "notes_on_the_results": {"notes": ["The free electrons' plasma energy is 2.49 eV (2.5 across c and 2.6 along c). With the transitions between bands, the lowest plasmon lies at 8.91 eV, where the mean ε₁ rises through zero and ε₂, with the free electrons' part, is 0.35.", "Up to 8 eV, the mean ε₂ of the transitions between bands has local peaks of 4.2 at 4.7 eV and 1.6 at 7.3 eV. It is already over 1 at 0.3 eV, the lowest energy that is looked at, so no onset is given. A clear window, in which it stays under 1 just above the plasmon, is looked for only where the plasmon lies under 5 eV.", "At 633 nm, by axis, ε is −2.6 + 7.7i across c and −6.3 + 7.0i along c. Depending on the polarisation, it reflects 47% across c and 61% along c, a contrast of 15 points by the unrounded values.", "Between 0.5 and 5 eV, a small sphere of it in water absorbs with its most prominent peak at 3.50 eV, where its cross-section for each volume is 97 μm² per μm³ and ε is −2.3 + 3.3i. By 5 eV that cross-section has risen further, to 198. The sphere's plasmon needs ε₁ near −3.5 and a small ε₂.", "From 0.3 eV, the lowest energy that is looked at, to 0.41 eV, ε₁ is negative for one polarisation and positive for another. But to count as hyperbolic it has to be larger in size than ε₂ in both, and no such range is 0.05 eV wide. Within that stretch it comes nearest at 0.31 eV, where ε is −24 + 157i across c and 19 + 149i along c."]}, "run_times": {"this_property": ["r²SCAN single point with independent-particle optics (7 atoms, 256 k-points, 125 bands, k·p interpolation between the k-points): 90 s on 4 vCPUs (Intel Xeon)."]}}